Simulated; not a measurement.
{"formula": "V3O5F", "space_group": "P-1", "property": "band gap", "method": {"name": "HSE06, without phonons or spin–orbit coupling", "program": "dft", "known_error": "In our tests on seven magnetic oxides of Ti or V, HSE06's gap was 0.9 to 2.2 eV wider than the measured one."}, "notes": ["HSE06 can hold up moments and open a false gap in a compound that is really a metal, as many with one d electron or a mixed valence are.", "Coordinates of k are in the reciprocal axes of the conventional cell.", "The remaining notes are on the crystal's structure and ground state.", "The crystal's structure is within 0.1 Å of space group C2/m.", "r²SCAN+U can choose the wrong magnetic order, or give one to a crystal that really has none.", "With a U, an order of the d orbitals can distort a crystal far more than it really does."], "values": {"band_gap_eV": 1.71, "gap_type": "direct", "valence_top_at": "zone-boundary point k = (0.5, 0, −0.5)", "conduction_bottom_at": "zone-boundary point k = (0.5, 0, −0.5)", "least_direct_gap_eV": 1.71, "sizes_of_the_largest_moments_within_atomic_spheres_μB": {"V": 1.53}}, "structure": {"cell": {"a": 4.52, "b": 4.526, "c": 9.046, "alpha": 90.06, "beta": 90.36, "gamma": 92.91}, "sites": [["V", "1a", 0, 0, 0], ["V", "1h", 0.5, 0.5, 0.5], ["V", "2i", 0.0058, 0.9988, 0.6546], ["V", "2i", 0.4586, 0.5416, 0.8357], ["O", "2i", 0.194, 0.802, 0.8321], ["O", "2i", 0.1945, 0.807, 0.5009], ["O", "2i", 0.2912, 0.2935, 0.6771], ["O", "2i", 0.3008, 0.3004, 0.3262], ["O", "2i", 0.3056, 0.3065, 0], ["F", "2i", 0.2051, 0.8013, 0.1659]], "relaxed_in": "r²SCAN+U (U = 1 eV on V)", "starting_structure": "a calculated one from the Materials Project"}, "ground_state": {"method": "r²SCAN+U", "program": "dft", "energy_above_hull_meV_per_atom": 0, "band_gap_eV": 0.49, "magnetic_order": "ferromagnetic"}, "notes_on_the_results": {"notes": ["Both edges belong to the majority spin.", "The remaining notes are on the crystal's structure and ground state.", "The crystal's relaxation began in space group C2/m with 18 atoms in the primitive cell, and didn't keep that symmetry.", "The gap depends on the magnetic order: on the k-points of the final runs in r²SCAN+U, an order with opposed spins at +16.5 meV per V has a gap about 0.3 eV wider than the given order's."]}, "run_times": {"this_property": ["HSE06 single point with band energies (18 atoms, 50 k-points, bands at 14 k-points, spin-polarised): 2.0 min on 16 vCPUs (Intel Xeon)."]}}